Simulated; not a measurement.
{"formula": "NaInO2", "space_group": "R-3m", "property": "lattice thermal conductivity", "of": {"temperature_K": 600}, "method": {"name": "the phonons' Boltzmann equation with three-phonon, four-phonon and isotope scattering, and wave-like tunnelling between branches, on forces from r²SCAN", "program": "The DFT code, phono3py 4.13 and FourPhonon 1.3, with our own scripts for the force constants", "known_error": "In our test of r²SCAN near 300 K on 7 crystals with such strongly damped phonons, it was typically a factor of 1.4 from the measured value, and mostly too low."}, "notes": ["The crystal is taken as perfectly ordered, and any mixing of its elements on one kind of site, as in a solid solution, would usually lower the conductivity, and greatly if their masses differ widely.", "The conductivity is a mean over directions, for the perfect lattice as it is at 0 K, whether or not that survives to this temperature.", "The force constants were fitted to the forces in 108 randomly displaced supercells, with Born charges found by perturbation theory with r²SCAN.", "The strongest bonds set the cubic forces' share, which says little of a loosely held atom.", "The carriers' medians are weighted by the heat that each mode carries, and that of the free path needn't be the product of the other two. These medians follow whichever modes still carry the heat, so more scattering can raise them.", "The carriers' speed along a direction is only its part that way, and the figures that name no direction are of the mean.", "Branches are counted from the lowest at each wavevector.", "The phonons' mesh has 3,969 wavevectors, and a listed mode's share of the heat is that of all its equivalent wavevectors together. The modes nearest Γ also stand for the longer waves that the mesh misses, so their shares, and those of the lowest frequencies, depend on the mesh.", "Tunnelling between branches is in the conductivity, and is left out of the shares of the heat and of the medians.", "Wavevectors q are in the reciprocal axes of the conventional cell.", "The remaining notes are on the crystal's structure and ground state.", "The gap in r²SCAN is typically 20 to 30% too narrow, by our tests."], "caution": "Some of these results are doubtful; see the notes after them.", "structure": {"cell": {"a": 3.241, "c": 16.317}, "sites": [["Na", "3a", 0, 0, 0], ["In", "3b", 0, 0, 0.5], ["O", "6c", 0, 0, 0.2381]], "relaxed_in": "r²SCAN", "starting_structure": "a calculated one from the Materials Project"}, "values": {"conductivity_W_per_m_K": 5.0, "conductivity_by_axis_W_per_m_K": {"a": 6.3, "b": 6.3, "c": 2.5}, "isotopically_pure_conductivity_W_per_m_K": 5.1, "conductivity_in_100_nm_grains_W_per_m_K": 4.1, "conductivity_by_axis_within_one_100_nm_grain_W_per_m_K": {"a": 5.2, "b": 5.2, "c": 1.9}, "frequency_below_which_heat_is_carried_in_100_nm_grains_cm-1": {"50%": 111, "90%": 215}, "percent_of_heat_by_the_lowest_three_branches_in_100_nm_grains": 80, "lattice_thermal_diffusivity_mm2_per_s": 1.6, "isochoric_heat_capacity_MJ_per_m3_K": 3.19, "heat_carriers": {"median_free_path_nm": 12, "median_speed_km_per_s": 3.3, "median_lifetime_ps": 3.4, "percent_of_heat_capacity_that_carries_half_the_heat": 1.7}, "heat_carriers_along_the_best_direction": {"median_speed_km_per_s": 2.7, "median_lifetime_ps": 3.0, "percent_of_heat_capacity_that_carries_half_the_heat": 1.2}, "heat_carriers_along_the_worst_direction": {"median_speed_km_per_s": 2.4, "median_lifetime_ps": 7.5, "percent_of_heat_capacity_that_carries_half_the_heat": 0.27}, "frequency_below_which_heat_is_carried_cm-1": {"50%": 98, "90%": 200}, "percent_of_heat_by_frequency_cm-1": {"0 to 50": 23, "50 to 100": 29, "100 to 150": 25, "150 to 200": 13, "200 to 250": 4, "250 to 300": 0, "300 to 350": 1, "over 350": 5}, "percent_of_heat_by_branch": {"1": 13, "2": 39, "3": 32, "4": 7, "5": 3, "6": 1, "7 to 12": 6}, "modes_that_carry_the_most_heat": [{"branch": 3, "at": "q = (1/21, 0, 0)", "equivalent_wavevectors": 6, "frequency_cm-1": 37, "speed_km_per_s": 6.5, "lifetime_ps": 28, "percent_of_heat": 5.1}, {"branch": 2, "at": "q = (1/21, 0, 0)", "equivalent_wavevectors": 6, "frequency_cm-1": 21, "speed_km_per_s": 3.7, "lifetime_ps": 35, "percent_of_heat": 2.0}, {"branch": 2, "at": "q = (0, 1/21, 1/3)", "equivalent_wavevectors": 6, "frequency_cm-1": 31, "speed_km_per_s": 3.5, "lifetime_ps": 35, "percent_of_heat": 1.9}, {"branch": 2, "at": "q = (1/21, 0, 1/3)", "equivalent_wavevectors": 6, "frequency_cm-1": 31, "speed_km_per_s": 3.4, "lifetime_ps": 34, "percent_of_heat": 1.8}, {"branch": 3, "at": "q = (0, 1/21, 1/3)", "equivalent_wavevectors": 6, "frequency_cm-1": 48, "speed_km_per_s": 5.5, "lifetime_ps": 10, "percent_of_heat": 1.4}, {"branch": 3, "at": "q = (0, 0, 1/3)", "equivalent_wavevectors": 2, "frequency_cm-1": 35, "speed_km_per_s": 5.0, "lifetime_ps": 26, "percent_of_heat": 1.4}, {"branch": 3, "at": "q = (1/21, 1/21, 0)", "equivalent_wavevectors": 6, "frequency_cm-1": 63, "speed_km_per_s": 6.2, "lifetime_ps": 9.5, "percent_of_heat": 1.3}, {"branch": 3, "at": "q = (2/21, 1/21, 0)", "equivalent_wavevectors": 12, "frequency_cm-1": 94, "speed_km_per_s": 5.9, "lifetime_ps": 5.9, "percent_of_heat": 1.3}], "heat_capacity_weighted_anharmonic_linewidth_percent_of_frequency": 5.5, "cubic_forces_at_classical_thermal_displacements_percent_of_harmonic": 28, "four_phonon_percent_of_heat_carrying_phonons_scattering": 13, "tunnelling_percent_of_conductivity": 6}, "ground_state": {"method": "r²SCAN", "program": "dft", "energy_above_hull_meV_per_atom": 0, "magnetic_order": "none"}, "notes_on_the_results": {"notes": ["The conductivity would be 17% higher without four-phonon scattering, and 2% lower in the relaxation-time approximation.", "Our own correction for the longest sound waves, which phono3py's mesh samples poorly, gives 7% of the conductivity.", "The grains' walls are taken to scatter every phonon. The conductivity in grains includes 0.31 W/(m K) of tunnelling, which was calculated again with the walls' scattering added to the modes' widths. The values by axis within one grain include tunnelling.", "Tunnelling isn't calculated again for the mean values without four-phonon scattering and with one isotope of each element, but is held at 0.31 W/(m K).", "By the fitted force constants, the lowest optical mode at Γ is 153 cm⁻¹, moving the atoms mostly perpendicular to c, with 84% of its kinetic energy on Na and 16% on In; and the lowest mode of the waves that double the cell, at q = (0, 0, 3/2), is 62 cm⁻¹, moving the atoms mostly perpendicular to c, with 83% of its kinetic energy on In and 17% on O. A mode can be low because its atoms are heavy, so these shares needn't show which atom is held most loosely.", "At 600 K its phonons are strongly damped. Heat then also shifts their frequencies, which is left out, and can change the value by a third or more.", "A separate calculation of its harmonic spectrum, by frozen waves, found no imaginary mode at its own wavevectors.", "The remaining notes are on the crystal's structure and ground state.", "Learned potentials relaxed some other structures of this formula and put them higher, and DFT didn't calculate them, so one may still be lower."]}, "run_times": {"this_property": ["Drawing of randomly displaced supercells: 1 s on 4 vCPUs (Intel Xeon).", "r²SCAN single point, 112 runs: from 5 s (16 atoms, 2×2×2 k-mesh) to 18 s (32 atoms, 18 k-points) on 4 vCPUs (AMD EPYC), summing to 18 min.", "r²SCAN DFPT permittivity and Born charges with their ground state (4 atoms, 338 k-points, further k-points of its own for the field's response): 7 s on 4 vCPUs (Intel Xeon 6975P-C).", "phono3py and FourPhonon, phonon Boltzmann transport with three-phonon scattering and randomly sampled four-phonon processes, after a fit of force constants to given forces (4 atoms, 3,969 three-phonon q-points): 3.7 min on 16 vCPUs (AMD EPYC).", "Together these used 2.2 vCPU-hours."]}}